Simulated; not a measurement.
{"formula": "Ta6VFe5", "space_group": "Cmmm", "property": "Bader charges", "method": {"name": "r²SCAN, with Bader's analysis of the density", "program": "our DFT code", "known_error": "In our tests on over 100 crystals, our DFT code's and VASP's mean charges of an element differed by 0.01 e in the median, and by about 0.3 e at most, in perchlorates, where our DFT code's match a calculation with all the electrons."}, "notes": ["Sites are numbered by element in the order of the structure's list, and are given only where an element's atoms differ by 0.05 e or more.", "A Bader charge is not an oxidation state: in a salt it's usually smaller, and in an alloy it also counts how the atoms share the space.", "Our own script averages the atoms' charges, and gives any maximum of the density on a bond between two like atoms of a non-metal or metalloid to those atoms.", "Electrons between the atoms, as in an electride, count as an atom's unless the density has a maximum there.", "The values leave out spin–orbit coupling.", "The remaining notes are on the crystal's structure and ground state.", "r²SCAN puts the magnetic metals Cr, Fe and Co too low in energy beside many of their compounds, so one that has been made can seem unstable, most of all where that element is among its competing phases.", "r²SCAN can give a metal moments that are too large, or that the real one lacks, and can choose the wrong order."], "caution": "The crystal's structure or ground state is in some doubt; see the notes after the results.", "structure": {"cell": {"a": 4.362, "b": 13.055, "c": 6.137}, "sites": [["Ta", "4k", 0, 0, 0.2528], ["Ta", "8n", 0, 0.3321, 0.2515], ["V", "2b", 0.5, 0, 0], ["Fe", "2c", 0.5, 0, 0.5], ["Fe", "4i", 0, 0.1662, 0], ["Fe", "4j", 0, 0.1681, 0.5]], "relaxed_in": "r²SCAN", "starting_structure": "a calculated one from the Alexandria database"}, "values": {"mean_charges_e": {"Ta": 0.65, "V": 0.24, "Fe": -0.83}, "charges_of_unlike_sites_e": {"Ta1": 0.58, "Ta2": 0.69}, "mean_basin_volumes_Å3": {"Ta": 15.3, "V": 11.9, "Fe": 14.2}}, "ground_state": {"method": "r²SCAN", "program": "our DFT code", "energy_above_hull_meV_per_atom": 74, "magnetic_order": "ferromagnetic", "kind_of_order_is_decided_in_this_method": false}, "notes_on_the_results": {"notes": ["The remaining notes are on the crystal's structure and ground state.", "The magnetic order is undecided, since the lowest states are too close to rank with confidence."]}, "run_times": {"this_property": ["Our DFT code, r²SCAN single point with Bader charges (12 atoms, 480 k-points, spin-polarised): 74 s on 16 vCPUs (Intel Xeon)."]}}